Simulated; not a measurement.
{"material": "amorphous Si₉₃N₇ at 2.479 g/cm³", "nominal_atomic_percent": {"N": 7.0, "Si": 93.0}, "how_its_cells_were_made": "Learned potentials (NEPs) cooled 6 melts of about 101 atoms (starting temperature 2000 to 2200 K) at 3.5 to 60 K/ps, at the stated density. Of several coolings of each, the amorphous one of lowest energy was annealed by the learned potential PET-MAD. The amorphous ones were 6 from NEP89. VASP, in r²SCAN+rVV10 without spin, then relaxed each glass's atoms at 0 K. Springs hindered gas molecules from forming while it was hot. The density is an input. So fast a quench leaves far more dangling bonds than a real film has, and the composition may really crystallise or unmix.", "cells": 6, "density": {"method": "It's an input.", "g_per_cm3": 2.48}, "pressure": {"method": "The static pressure at that density, in r²SCAN+rVV10 by our DFT code.", "known_error": "It was within 1.5 GPa of VASP's in 19 films. It depends on the quench, and isn't a prediction of a deposited film's stress.", "gpa": 2.7}, "thermal_conductivity": {"method": "Calculated by the harmonic theory of Allen and Feldman, in r²SCAN+rVV10 without spin, by our plane-wave PAW DFT code. That relaxed each cell's atoms again at its volume, to 0.003 eV/Å, and found its force constants by perturbation theory, at 500 eV and the k-point (¼, ¼, ¼). They were interpolated to 4×4×4 wavevectors, with the long-ranged forces of the Born charges. Those forces are left out in cells 1, 2, 3, 4 and 6, where the filled and empty levels at that k-point, which may be a defect's, lie within 0.5 eV, and the levels there are smeared by 0.05 eV. A mode's diffusivity sums its couplings to the others by the heat flux, and we gave that sum's delta function a Gaussian's standard deviation of 1.1 to 1.2 meV, which is four spacings of the lower half of the modes. The modes have Bose–Einstein statistics, and the structure is frozen at every temperature. Anharmonicity, the long free paths of sound waves, any electrons' heat and a film's interfaces are left out.", "known_error": "It failed its check, and can read far too low. For 17 films of silicon nitride, silicon and carbon at room temperature, it gave a median 0.7 of the measured value, and 0.4 to 1.0 for eight in ten. It told them apart no better than one constant does. Hydrogenated silicon came out at a third of the measured value, and a bulk diamond-like carbon at under a tenth. Three carbon films read 0.8 to 1.5 at room temperature, and 0.4 to 0.9 at 100 K.", "numerical_tests": "In tests on ten networks' cells, more k-points moved the value at 300 K by 1% or less, and the Born charges' forces by up to 3%. Twice the atoms raised silicon's by 11%. VASP's force constants, with our own sum, agreed within about 1% in one cell.", "cautions": ["Some of these results are doubtful; see the notes after them."], "at_300_k_w_per_m_k": 0.78, "its_standard_error_over_the_cells": 0.008, "by_cell_at_300_k_w_per_m_k": {"1": 0.803, "2": 0.788, "3": 0.785, "4": 0.785, "5": 0.742, "6": 0.777}, "thermal_diffusivity_at_300_k_mm2_per_s": 0.438, "by_temperature_w_per_m_k": {"100 K": 0.456, "150 K": 0.607, "200 K": 0.695, "250 K": 0.747, "300 K": 0.78, "400 K": 0.816, "500 K": 0.835, "600 K": 0.845}, "notes_on_the_results": {"cautions": ["In cells 1 and 6, halving or doubling the Gaussian changes the value at 300 K by 10 to 11%.", "In every cell, halving or doubling the Gaussian changes the value at 100 K by 12 to 18%."]}}, "minimum_thermal_conductivity": {"method": "Cahill and Pohl's formula, for comparison, with the speeds of sound from Voigt's averages of VASP's r²SCAN+rVV10 elastic constants. For those a learned potential proposed how the ions follow a strain.", "known_error": "For 17 films, the value at 300 K was a median 0.75 of the measured one, and 0.55 to 1.5 for eight in ten. It told them apart no better than one constant does.", "longitudinal_and_transverse_speeds_km_per_s": [8.03, 4.51], "at_300_k_w_per_m_k": 1.1, "at_high_temperature_w_per_m_k": 1.4}, "thermodynamics": {"method": "Our harmonic sums over the same r²SCAN+rVV10 modes of our DFT code, at constant volume.", "known_error": "They weren't checked against measurements. They leave out anharmonicity, expansion, the glass transition and the configurational entropy.", "heat_capacity_j_per_g_k": {"100 K": 0.285, "150 K": 0.447, "200 K": 0.571, "250 K": 0.658, "300 K": 0.719, "400 K": 0.793, "500 K": 0.834, "600 K": 0.858}, "vibrational_entropy_at_300_k_j_per_k_and_mole_of_atoms": 19.5, "zero_point_energy_mev_per_atom": 64.2}, "vibrations": {"method": "Our sums over the same harmonic r²SCAN+rVV10 modes and Allen–Feldman diffusivities of our DFT code, with the cells pooled. A participation ratio is 1 where all atoms share a mode's energy equally.", "known_error": "They weren't checked against measurements. In four cells of various glasses, VASP's wavenumbers agreed within about 5 cm⁻¹ (root mean square). So small a cell describes the lowest band poorly, and overstates a localised mode's participation ratio.", "columns": ["per cent of the modes", "their mean diffusivity in mm²/s", "per cent of the conductivity at 300 K", "their mean participation ratio at Γ", "per cent of the infrared intensity at Γ, by the Born charges of cell 5"], "by_wavenumber_per_cm": {"0 to 100": [4.3, 1.398, 17.5, 0.45, 1.2], "100 to 200": [26.3, 0.557, 41.0, 0.55, 3.7], "200 to 300": [11.5, 0.68, 20.4, 0.5, 3.9], "300 to 400": [16.1, 0.351, 13.2, 0.47, 7.9], "400 to 500": [24.8, 0.137, 6.9, 0.37, 7.8], "500 to 600": [12.2, 0.042, 0.9, 0.17, 3.8], "600 to 700": [0.1, 0.003, 0.0, 0.07, 0.0], "700 to 800": [1.3, 0.002, 0.0, 0.02, 9.5], "800 to 900": [2.6, 0.008, 0.0, 0.03, 52.0], "900 to 1000": [0.7, 0.002, 0.0, 0.02, 10.2], "1100 to 1200": [0.1, 0.0, 0.0, 0.02, 0.0]}}, "run_times": ["r²SCAN+rVV10 relaxation, perturbation theory and Allen–Feldman sums in our DFT code, 5 runs (98 to 104 atoms): 587 to 1,779 s each on 16 vCPUs (AMD EPYC).", "r²SCAN+rVV10 relaxation, perturbation theory with a field and Allen–Feldman sums in our DFT code (103 atoms): 1,634 s on 16 vCPUs (AMD EPYC)."]}